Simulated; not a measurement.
{"formula": "RhCuAgZn", "space_group": "F-43m", "property": "optical response and colour of a metal", "method": {"name": "r²SCAN", "program": "dft", "known_error": "In our tests on 21 metals, its reflectance near 633 nm missed the measured one by 4 percentage points in the median, but by 19 to 28 in copper, TiN and AuAl₂, and in an earlier test by 38 in VN."}, "notes": ["The spectrum is that of independent particles, without local fields or spin–orbit coupling. The free electrons' damping isn't calculated, but taken as 0.1 eV. The transitions between bands are smeared by 0.1 eV, and their lifetimes, which would smooth peaks and dips, are left out.", "A reflectance is a flat surface's at normal incidence, and the colour is that of its mirror reflection in daylight. They and ε are means over polarisations. The film is free-standing and has that mean ε, and the sunlight is AM1.5G. The sphere is far smaller than the wavelength, and a value for a range is a mean over photon energy.", "r²SCAN puts the filled d bands of Cu and Ag too high, so any transitions from them begin too low, in a true metal by some tenths of an eV.", "The lowest plasmon is taken as the first energy at which ε₁ rises through zero with an ε₂ under 2, or under 5 if that zero is sharp."], "structure": {"cell": {"a": 6.038}, "sites": [["Rh", "4a", 0, 0, 0], ["Cu", "4c", 0.25, 0.25, 0.25], ["Ag", "4b", 0.5, 0.5, 0.5], ["Zn", "4d", 0.75, 0.75, 0.75]], "relaxed_in": "r²SCAN", "starting_structure": "a calculated one from the Alexandria database"}, "values": {"unscreened_plasma_energy_of_free_electrons_eV": 5.57, "lowest_plasmon_eV": null, "interband_onset_eV": null, "reflectance_percent": {"450 nm": 51, "550 nm": 50, "633 nm": 57, "650 nm": 58}, "permittivity_at_633_nm": {"ε1": -4.9, "ε2": 16}, "interband_ε2": {"0.5 eV": 35, "0.75 eV": 28, "1 eV": 27, "1.25 eV": 22, "1.5 eV": 20, "2 eV": 15, "3 eV": 12, "5 eV": 5.3}, "plasmonic_quality_−ε1/ε2_at_633_nm": 0.3, "colour_CIELAB": {"L*": 77, "a*": 5, "b*": 1, "C*": 5}, "sunlight_absorbed_by_an_opaque_piece_percent": 39, "daylight_through_a_10_nm_film_percent": 31, "absorption_of_a_small_sphere_in_water_um2_per_um3": {"400 to 700 nm": 19, "700 to 1350 nm": 6.1}, "mean_interband_ε2_from_800_to_2500_nm": 26}, "ground_state": {"method": "r²SCAN", "program": "dft", "energy_above_hull_meV_per_atom": 108, "magnetic_order": "none"}, "notes_on_the_results": {"notes": ["The mean ε₁ first rises through zero at 5.69 eV, but with an ε₂ of 4.3 that is too damped to count as a plasmon. With such a loss a zero counts only if its width is under a fifth of its energy, and this one's width is more than that energy. The mean ε has no plasmon up to 24 eV.", "Up to 8 eV, the mean ε₂ of the transitions between bands has local peaks of 36 at 0.5 eV and 6.6 at 7.2 eV. It is already over 1 at 0.3 eV, the lowest energy that is looked at, so no onset is given.", "The absorption of a small sphere of it in water has no strong, clear peak between 0.5 and 5 eV, but rises to 90 μm² per μm³ by 5 eV. The sphere's plasmon needs ε₁ near −3.5 and a small ε₂."]}, "run_times": {"this_property": ["r²SCAN single point with independent-particle optics (4 atoms, 10×10×10 k-mesh, 58 bands, k·p interpolation between the k-points): 33 s on 4 vCPUs (Intel Xeon)."]}}